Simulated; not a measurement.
{"material": "amorphous SiO₂/largely crystalline HfO₂ with an oxide layer of 75% Ga and 25% Ti", "family": "dipole layers between amorphous silica and largely crystalline hafnia", "design": {"dopant": "Ga", "codopant": "Ti", "share": 25}, "added_cations_1e14_per_cm2": {"Ga": 5.44, "Ti": 1.81}, "method": "Learned potentials made this structure. NEP89 quenched the two films, and PET-MAD relaxed them, and then, with every mass set to 25 u, melted the middle of the stack at 5000 K, held it at 3200 K for 4.5 ps, cooled it to 1400 K in 9 ps and then to 100 K, and relaxed it. r²SCAN at 500 eV (PAW, Γ point, dipole correction) then relaxed it for up to 12 steps, towards 0.12 eV/Å. Atoms tagged 0 stayed where the potentials put them, and those tagged 2 moved as one body. The undoped stacks' and crystalline oxides' values were calculated beforehand in the DFT code, with the same PAW files. A threshold shift is the vacuum step of a blank, which is the same stack with a layer of HfO₂, less this stack's.", "check_against_measurements": "This method missed its check: for six elements, differences between mean shifts were 0.32 V off, where 0.25 was allowed and predicting no change gives 0.44. That supports a large change's direction, and not its size. The other quantities are unchecked. No measured shift was compared for Ga. Measured with Ti alone, in other stacks: about +0.25 V for 1 nm of its oxide (Maeng et al., Applied Physics Letters 96, 082905, 2010).", "limits": "There is no silicon channel, gate metal or fixed charge, and the layer was put at the interface by hand. The potentials have no explicit long-range electrostatics. PET-MAD's energies favour large dipoles more than r²SCAN's do, so it probably exaggerates differences between layers. The slab's free faces can set its gap. The melt's height is fixed by an assumed volume for each oxide, which the added thickness mostly repeats.", "note": "This is one small glass. Its step scatters from glass to glass by 0.6 to 1.2 V, depending on the layer, so only the mean of many is a prediction. A state's shares are as the DFT code divides it among the atoms, and another division would give other shares.", "zero_of_the_shifts": "The blank only adds HfO₂ to HfO₂, which should shift nothing, yet its vacuum step lies 0.26 ± 0.05 V from that of the stack with no layer, for an unknown cause. So the zero of these shifts is unsure by about that much, and those from the blank were mostly more negative than the measured ones.", "threshold_shift_of_all_cells_V": {"mean": 0.077, "standard_error": 0.066, "cells": 128, "mean_from_the_stack_with_no_layer": 0.342}, "r2SCAN": {"vacuum_step_hafnia_less_silica_eV": -1.932, "slab_gap_eV": 3.313, "highest_filled_state_shares": {"O": 0.95, "Si": 0.0, "Hf": 0.02, "Ga": 0.03, "Ti": 0.01}, "lowest_empty_state_shares": {"O": 0.2, "Si": 0.0, "Hf": 0.03, "Ga": 0.01, "Ti": 0.76}, "threshold_shift_V": 0.288, "largest_force_left_eV_per_angstrom": 0.061, "dopants": {"Ga": {"effective_coordination_number": 3.94, "oxygen_bond_angstrom": 1.868, "share_of_its_oxygens_on_Si": 0.1, "share_of_its_oxygens_on_Hf": 0.9}, "Ti": {"effective_coordination_number": 4.54, "oxygen_bond_angstrom": 1.893, "share_of_its_oxygens_on_Si": 0.25, "share_of_its_oxygens_on_Hf": 0.62}}, "Si_O_Si_bridges": 45, "oxygens_on_one_Si": 6, "O_O_bonds": 0}, "structure_from_the_learned_potentials": {"cell_angstrom": [10.5, 10.5, 29.0], "elements": "O O O O O O Si Si Si O O O Si O Si Si Si Si O O O O O Si O O O Si O O Si O O O Si O O O Si O O Si O O O O O Si Si O Si O O O O O Si O O Si O Si O Si Si Si O O Si O O O O Hf Hf O Hf Hf O O Hf O O O Hf O O O O O O O Hf O Hf O O O O O Hf Hf O O O Hf Hf Hf O Hf O Hf O O O Hf O Hf O O O O O Hf O O O O O Hf O O Hf O Hf O O O Hf O O Hf Hf O O O O O Ga Ga O Ga O O Ti O O O O O O Ga Ga Ti Ga", "tags": "110011000000110100011000011101011011011011000001000010111000010101010111122221121222212121222121212221222112111121121212212111122212111111112212111111111111111111111", "positions_angstrom": [[8.432, 7.11, 12.462], [2.786, 5.588, 10.791], [2.245, 6.961, 6.178], [9.739, 0.756, 5.391], [1.752, 0.957, 11.283], [7.461, 10.271, 10.072], [4.377, 3.445, 6.959], [8.325, 4.834, 6.74], [2.793, 5.748, 7.106], [3.972, 4.904, 6.327], [1.731, 2.239, 9.029], [9.006, 8.667, 5.719], [7.38, 8.262, 12.856], [5.99, 8.128, 12.056], [6.05, 4.673, 8.967], [8.102, 0.402, 11.433], [5.438, 9.182, 6.796], [8.047, 7.608, 6.516], [8.058, 1.578, 7.162], [3.616, 2.706, 11.284], [3.869, 7.906, 10.56], [2.16, 9.079, 7.929], [0.265, 2.458, 6.968], [9.608, 6.411, 8.751], [4.755, 3.789, 8.52], [7.046, 3.827, 9.934], [1.964, 5.443, 13.296], [0.581, 10.356, 11.431], [3.973, 8.956, 6.12], [8.402, 4.45, 12.113], [6.451, 1.424, 7.04], [7.543, 1.892, 11.727], [3.861, 3.782, 13.848], [10.213, 9.863, 7.598], [9.096, 5.858, 11.679], [0.19, 5.944, 11.756], [1.187, 9.284, 5.521], [5.405, 5.896, 9.821], [4.53, 2.912, 12.66], [9.506, 5.06, 7.852], [8.878, 6.076, 10.118], [1.578, 5.124, 11.772], [5.422, 9.258, 8.439], [1.712, 4.614, 7.578], [3.032, 2.526, 6.846], [6.487, 8.022, 6.389], [5.645, 2.652, 6.328], [3.861, 6.438, 9.929], [9.346, 2.083, 6.302], [3.34, 6.514, 8.419], [2.411, 8.58, 6.393], [6.914, 4.845, 7.586], [7.848, 9.809, 12.647], [8.411, 7.38, 8.125], [0.658, 9.354, 10.129], [9.669, 0.618, 11.243], [2.123, 2.396, 10.665], [0.404, 7.352, 8.522], [8.251, 6.157, 5.803], [1.647, 2.975, 7.6], [6.047, 0.08, 6.236], [4.651, 8.904, 11.526], [5.942, 1.275, 8.573], [7.232, 3.47, 11.5], [10.173, 9.781, 5.977], [5.962, 10.41, 9.447], [8.738, 3.546, 5.818], [4.995, 10.287, 10.731], [0.667, 8.96, 8.542], [5.836, 3.767, 12.226], [3.742, 9.328, 12.761], [1.218, 3.607, 11.294], [5.325, 1.772, 19.026], [1.978, 4.37, 22.076], [8.976, 4.364, 22.082], [0.227, 0.229, 21.785], [0.232, 6.954, 23.178], [7.414, 8.013, 19.358], [0.321, 4.069, 17.891], [7.23, 5.479, 21.798], [0.093, 8.139, 19.479], [7.23, 0.23, 21.792], [5.481, 5.81, 23.609], [0.211, 2.95, 21.594], [3.728, 1.701, 23.177], [5.515, 6.892, 16.876], [1.977, 0.561, 23.595], [7.163, 7.933, 14.482], [5.475, 2.998, 23.562], [8.944, 9.322, 19.951], [1.987, 8.254, 23.541], [3.746, 8.203, 21.589], [0.223, 1.702, 23.177], [3.468, 9.394, 17.887], [3.736, 6.956, 23.177], [2.84, 1.758, 17.49], [8.982, 8.251, 23.555], [5.498, 9.401, 19.89], [1.982, 5.814, 23.601], [1.97, 3.0, 23.544], [5.482, 9.615, 22.073], [9.245, 5.465, 18.227], [8.978, 0.556, 23.602], [3.731, 0.23, 21.783], [5.486, 8.252, 23.552], [7.093, 3.006, 19.479], [7.144, 6.348, 15.797], [5.481, 4.365, 22.085], [8.87, 5.192, 16.177], [3.577, 2.788, 19.343], [8.007, 7.066, 17.563], [9.132, 0.447, 17.273], [5.473, 0.555, 23.6], [2.099, 1.485, 19.85], [1.934, 9.183, 19.927], [7.226, 1.702, 23.184], [0.184, 9.359, 17.904], [8.977, 9.615, 22.075], [2.406, 1.272, 14.425], [8.985, 5.808, 23.606], [3.736, 2.951, 21.596], [0.008, 1.305, 18.519], [3.734, 5.478, 21.793], [3.647, 7.89, 16.313], [0.563, 6.469, 18.382], [5.35, 4.102, 19.956], [7.089, 4.383, 17.98], [8.969, 2.999, 23.56], [7.224, 2.948, 21.599], [1.98, 9.62, 22.069], [8.976, 6.759, 19.813], [0.228, 5.476, 21.792], [5.142, 5.627, 18.452], [5.923, 6.792, 19.762], [0.407, 2.884, 19.549], [9.008, 3.918, 19.822], [0.591, 0.785, 16.124], [2.543, 9.261, 15.275], [4.016, 0.048, 14.219], [3.608, 4.329, 17.948], [0.226, 8.201, 21.592], [7.234, 6.956, 23.184], [1.799, 0.131, 18.265], [7.236, 8.2, 21.594], [4.131, 6.677, 14.708], [1.971, 4.044, 15.913], [7.813, 1.249, 18.909], [8.719, 9.93, 15.606], [1.925, 2.228, 15.943], [6.2, 0.22, 18.782], [4.98, 1.49, 13.302], [3.752, 8.436, 19.545], [3.478, 6.859, 18.562], [0.627, 9.745, 12.937], [3.061, 5.214, 14.659], [6.5, 4.587, 15.241], [2.001, 4.13, 19.923], [8.385, 2.056, 16.384], [7.141, 9.558, 17.703], [2.243, 6.407, 16.291], [5.239, 9.641, 15.539], [7.767, 3.652, 16.105], [1.109, 10.292, 14.6], [1.899, 5.189, 17.604], [7.025, 9.445, 15.748]]}, "structure_after_r2SCAN": {"cell_angstrom": [10.5, 10.5, 29.0], "elements": "O O O O O O Si Si Si O O O Si O Si Si Si Si O O O O O Si O O O Si O O Si O O O Si O O O Si O O Si O O O O O Si Si O Si O O O O O Si O O Si O Si O Si Si Si O O Si O O O O Hf Hf O Hf Hf O O Hf O O O Hf O O O O O O O Hf O Hf O O O O O Hf Hf O O O Hf Hf Hf O Hf O Hf O O O Hf O Hf O O O O O Hf O O O O O Hf O O Hf O Hf O O O Hf O O Hf Hf O O O O O Ga Ga O Ga O O Ti O O O O O O Ga Ga Ti Ga", "tags": "110011000000110100011000011101011011011011000001000010111000010101010111122221121222212121222121212221222112111121121212212111122212111111112212111111111111111111111", "positions_angstrom": [[8.485, 7.074, 12.452], [2.829, 5.538, 10.781], [2.245, 6.961, 6.178], [9.739, 0.756, 5.391], [1.774, 0.918, 11.26], [7.491, 10.267, 10.023], [4.377, 3.445, 6.959], [8.325, 4.834, 6.74], [2.793, 5.748, 7.106], [3.972, 4.904, 6.327], [1.731, 2.239, 9.029], [9.006, 8.667, 5.719], [7.405, 8.227, 12.77], [6.037, 8.069, 11.944], [6.05, 4.673, 8.967], [8.121, 0.392, 11.388], [5.438, 9.182, 6.796], [8.047, 7.608, 6.516], [8.058, 1.578, 7.162], [3.666, 2.645, 11.203], [3.852, 7.898, 10.549], [2.16, 9.079, 7.929], [0.265, 2.458, 6.968], [9.608, 6.411, 8.751], [4.755, 3.789, 8.52], [7.047, 3.805, 9.912], [1.872, 5.512, 13.248], [0.581, 10.343, 11.402], [3.973, 8.956, 6.12], [8.417, 4.42, 12.082], [6.451, 1.424, 7.04], [7.537, 1.867, 11.702], [3.78, 3.785, 13.716], [10.213, 9.863, 7.598], [9.098, 5.824, 11.62], [0.196, 5.894, 11.574], [1.187, 9.284, 5.521], [5.418, 5.898, 9.821], [4.53, 2.895, 12.592], [9.506, 5.06, 7.852], [8.799, 6.082, 10.084], [1.587, 5.1, 11.72], [5.422, 9.258, 8.439], [1.712, 4.614, 7.578], [3.032, 2.526, 6.846], [6.487, 8.022, 6.389], [5.645, 2.652, 6.328], [3.873, 6.429, 9.92], [9.346, 2.083, 6.302], [3.34, 6.514, 8.419], [2.411, 8.58, 6.393], [6.914, 4.845, 7.586], [7.864, 9.777, 12.582], [8.411, 7.38, 8.125], [0.643, 9.339, 10.119], [9.687, 0.638, 11.221], [2.15, 2.357, 10.646], [0.404, 7.352, 8.522], [8.251, 6.157, 5.803], [1.647, 2.975, 7.6], [6.047, 0.08, 6.236], [4.686, 8.876, 11.493], [5.942, 1.275, 8.573], [7.238, 3.445, 11.472], [10.173, 9.781, 5.977], [5.978, 10.406, 9.434], [8.738, 3.546, 5.818], [5.03, 10.275, 10.733], [0.667, 8.96, 8.542], [5.847, 3.753, 12.203], [3.815, 9.283, 12.762], [1.269, 3.554, 11.331], [5.284, 1.702, 18.807], [1.947, 4.276, 21.905], [8.944, 4.27, 21.911], [0.195, 0.134, 21.614], [0.2, 6.859, 23.006], [7.392, 7.92, 19.192], [0.29, 3.956, 17.726], [7.198, 5.385, 21.626], [0.068, 8.052, 19.298], [7.198, 0.136, 21.62], [5.449, 5.716, 23.438], [0.179, 2.856, 21.422], [3.696, 1.606, 23.006], [5.491, 6.793, 16.731], [1.945, 0.466, 23.423], [7.13, 7.902, 14.386], [5.444, 2.904, 23.391], [8.924, 9.234, 19.762], [1.955, 8.159, 23.37], [3.714, 8.108, 21.418], [0.191, 1.608, 23.005], [3.482, 9.361, 17.77], [3.705, 6.862, 23.006], [2.79, 1.714, 17.307], [8.951, 8.157, 23.383], [5.47, 9.312, 19.735], [1.951, 5.72, 23.429], [1.939, 2.906, 23.372], [5.45, 9.521, 21.902], [9.216, 5.365, 18.053], [8.947, 0.461, 23.431], [3.7, 0.136, 21.612], [5.455, 8.158, 23.381], [7.057, 2.915, 19.311], [7.124, 6.272, 15.649], [5.45, 4.27, 21.914], [8.842, 5.081, 16.022], [3.547, 2.71, 19.153], [7.999, 6.982, 17.396], [9.07, 0.353, 17.194], [5.442, 0.461, 23.429], [2.082, 1.406, 19.664], [1.89, 9.107, 19.759], [7.194, 1.608, 23.013], [0.174, 9.254, 17.72], [8.946, 9.52, 21.904], [2.318, 1.247, 14.289], [8.953, 5.714, 23.435], [3.704, 2.857, 21.425], [-0.06, 1.165, 18.46], [3.702, 5.383, 21.621], [3.65, 7.855, 16.176], [0.534, 6.375, 18.206], [5.314, 4.004, 19.788], [7.052, 4.302, 17.821], [8.938, 2.904, 23.389], [7.192, 2.854, 21.428], [1.948, 9.525, 21.898], [8.954, 6.665, 19.638], [0.196, 5.382, 21.62], [5.106, 5.554, 18.314], [5.922, 6.691, 19.613], [0.373, 2.793, 19.387], [8.971, 3.828, 19.65], [0.542, 0.758, 16.046], [2.506, 9.261, 15.229], [3.977, 0.056, 14.174], [3.58, 4.266, 17.777], [0.194, 8.107, 21.42], [7.202, 6.861, 23.013], [1.765, 0.064, 18.069], [7.204, 8.106, 21.423], [4.107, 6.683, 14.559], [1.915, 4.03, 15.77], [7.748, 1.13, 18.83], [8.725, 9.873, 15.488], [1.845, 2.219, 15.789], [6.136, 0.13, 18.619], [4.96, 1.496, 13.292], [3.714, 8.377, 19.399], [3.466, 6.794, 18.455], [0.61, 9.687, 12.881], [3.023, 5.225, 14.55], [6.464, 4.523, 15.093], [1.97, 4.053, 19.751], [8.264, 1.958, 16.34], [7.11, 9.48, 17.551], [2.257, 6.378, 16.177], [5.223, 9.628, 15.454], [7.707, 3.566, 15.977], [1.056, 10.255, 14.532], [1.864, 5.114, 17.451], [7.015, 9.414, 15.605]]}, "run_times": ["melt and quench of 2 cells with the learned potential PET-MAD, 64 runs (165 atoms): 2,139 to 5,651 s each on 4 vCPUs (AMD EPYC, Intel Xeon).", "r²SCAN relaxation, 128 runs (165 atoms): 107 to 778 s each on 16 vCPUs (AMD EPYC, Intel Xeon).", "HSE06 single point, 4 runs (165 atoms): 545 to 797 s each on 16 vCPUs (AMD EPYC)."]}